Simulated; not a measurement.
{"formula": "ScRhAl", "space_group": "Pnma", "property": "relaxed structure and formation energy", "method": {"name": "r²SCAN", "program": "dft", "known_error": "On alloys and other crystals with few anions or none in our tests, it missed measured formation enthalpies by 0.05 eV per atom and volumes by 1.5% on average. Its competing phases and elements may have used any of our builds. Put on one zero, their energies agreed within 0.13 meV per atom in nine of ten, but about one magnetic run in fifty ended in another state."}, "notes": ["A learned potential took the relaxation's first steps, and DFT finished it. No distortion of lower symmetry was looked for, except any that an order of spins or orbitals brings, so the crystal may be unstable against one.", "The hull is built from a list of measured and predicted phases of these elements, in the same method. Most of those were relaxed by a learned potential and then loosely by DFT, which in a few left the potential's cell as it was.", "In our tests the cohesive energies of 22 transition metals missed by 0.4 eV per atom on average, and a compound carries its elements' errors in proportion.", "The states at the Fermi level are averaged over about 0.1 eV.", "The formation energy is relative to hcp Sc (ferromagnetic in r²SCAN, unlike the real metal; the moments lower that metal by about 40 meV per Sc atom), fcc Rh and fcc Al.", "Our list of phases has no other structure of this formula, so none was compared."], "values": {"formation_energy_eV_per_atom": -0.97, "energy_above_hull_meV_per_atom": 33, "cohesive_energy_eV_per_atom": 5.32, "band_gap_eV": 0.0, "states_at_fermi_level_per_eV_per_atom": 0.57, "unenhanced_sommerfeld_coefficient_mJ_per_K2_per_mol_of_atoms": 1.35, "density_g_per_cm3": 5.72, "volume_Å3_per_atom": 16.93, "magnetic_order": "none", "dimensions_of_bonding": 3, "is_polar": false, "nearest_neighbours_Å": {"Rh–Al": 2.51, "Sc–Rh": 2.68}, "neighbours": {"Sc": "5 Rh (1 at 2.68, 2 at 2.82 and 2 at 2.92 Å), 6 Al at 2.98 to 3.10 Å and 4 Sc (2 at 3.38 and 2 at 3.45 Å)", "Rh": "4 Al (1 at 2.51, 1 at 2.54 and 2 at 2.58 Å) and 5 Sc (1 at 2.68, 2 at 2.82 and 2 at 2.92 Å)", "Al": "4 Rh (1 at 2.51, 1 at 2.54 and 2 at 2.58 Å), 2 Al at 2.92 Å and 6 Sc at 2.98 to 3.10 Å [distorted cuboctahedron]"}, "shortest_distances_of_other_pairs_Å": {"Rh–Rh": 3.75}, "lowest_mixture_of_other_formulas": [{"formula": "Sc6Rh5Al7", "space_group": "P6_3/mcm", "share_of_atoms": 0.75, "formation_energy_eV_per_atom": -0.96, "structure_is_by_analogy": true}, {"formula": "ScRh2Al", "space_group": "Fm-3m", "share_of_atoms": 0.167, "formation_energy_eV_per_atom": -1.161, "structure_is_from": "the Materials Project"}, {"formula": "ScRh", "space_group": "Pm-3m", "share_of_atoms": 0.083, "formation_energy_eV_per_atom": -1.075, "structure_is_from": "the Materials Project"}], "energy_above_that_mixture_meV_per_atom": 33}, "structure": {"cell": {"a": 6.387, "b": 4.181, "c": 7.607}, "sites": [["Sc", "4c", 0.0318, 0.25, 0.1782], ["Rh", "4c", 0.2563, 0.25, 0.8798], ["Al", "4c", 0.1428, 0.25, 0.5592]], "relaxed_in": "r²SCAN", "before_relaxation": {"source": "a calculated one from the Alexandria database", "space_group": "Pnma", "cell": {"a": 6.4, "b": 4.233, "c": 7.602}, "sites": [["Sc", "4c", 0.0311, 0.25, 0.1808], ["Rh", "4c", 0.2561, 0.25, 0.8838], ["Al", "4c", 0.1464, 0.25, 0.5613]]}}, "notes_on_the_results": {"notes": ["The relaxed crystal is itself among the listed phases, one from Alexandria.", "No lower state came from starting with parallel or opposed spins."]}, "run_times": {"relaxation_and_ground_state": ["The learned potential PET-MAD, first guess at the structure, which DFT may not use (12 atoms): 11 s on 4 vCPUs (AMD EPYC).", "r²SCAN single point, 10 runs (12 atoms): from 10 s (168 k-points, light settings) to 26 s (168 k-points, spin-polarised, light settings) on 4 vCPUs (AMD EPYC), summing to 3.0 min.", "r²SCAN single point, 3 runs (spin-polarised, light settings): from 9 s (12 atoms, 168 k-points) to 26 s (24 atoms, 96 k-points) on 16 vCPUs (AMD EPYC), summing to 56 s.", "r²SCAN relaxation (12 atoms, 200 k-points, 5 steps): 11 s on 16 vCPUs (AMD EPYC).", "r²SCAN single point with band energies (12 atoms, 224 k-points, bands at 212 k-points): 15 s on 16 vCPUs (AMD EPYC).", "Together these used 35 vCPU-minutes."]}}